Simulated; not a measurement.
{"formula": "SrCuF5", "space_group": "C2/c", "property": "band gap and magnetic moments under pressure", "method": {"name": "r²SCAN, from cells of slightly less and more volume with the shape and atoms relaxed, at 0 K", "program": "dft", "known_error": "In our tests of r²SCAN on nine mostly stiff crystals without moments, the gap's dE/d ln V was on average 1.0 eV from the measured one and its dE/dP 7 meV per GPa, though a soft crystal's error per GPa can be many times that, and those tests say nothing of a magnet's slopes."}, "notes": ["The remaining notes are on the crystal's structure and ground state.", "r²SCAN can choose the wrong magnetic order, or give one to a crystal that really has none."], "caution": "Some of these results are doubtful; see the notes after them.", "structure": {"cell": {"a": 9.237, "b": 6.625, "c": 7.688, "beta": 114.74}, "sites": [["Sr", "4e", 0, 0.4523, 0.25], ["Cu", "4a", 0, 0, 0], ["F", "4e", 0, 0.0559, 0.25], ["F", "8f", 0.0187, 0.2809, 0.9769], ["F", "8f", 0.2184, 0.028, 0.6126]], "relaxed_in": "r²SCAN", "starting_structure": "a guess, made by putting other elements into another crystal's structure, and relaxing or resizing it with learned potentials"}, "values": {"gap_slope_with_pressure_meV_per_GPa": null, "gap_slope_with_log_volume_eV": null, "least_direct_gap_slope_with_log_volume_eV": null, "log_moment_slope_with_log_volume": null, "hydrostatic_bulk_modulus_GPa": null}, "ground_state": {"method": "r²SCAN", "program": "dft", "energy_above_hull_meV_per_atom": 12, "band_gap_eV": 1.31, "magnetic_order": "antiferromagnetic"}, "notes_on_the_results": {"notes": ["Under pressure the structure rearranges, with atoms moving by up to 0.13 Å, so the numbers that follow may be far off, and don't count as results. With 2% less and more volume (steps of 0.02 in ln V), and the shape and atoms relaxed, in the same magnetic order, the pressure changes by +0.81 and −1.25 GPa, which is a bulk modulus of 51.7 GPa. Each 1% of volume changes a by 0.31%, b by 0.45% and c by 0.26%, and the angles too. The r²SCAN gap changes by +20 meV when squeezed and by −11 meV when stretched. Those make no single slope. The squeezed side alone gives a dE/d ln V of −1.00 eV and the stretched side −0.53, and neither counts as a result. The least direct gap changes by +15 meV when squeezed and by −10 meV when stretched, so its dE/d ln V is −0.64 eV and its dE/dP is 12.3 meV per GPa. The integral of the spin density's size, which is 0.27 μB per atom, changes by −0.05% when squeezed and by +0.05% when stretched, so d ln m/d ln V is 0.03.", "Its elastic constants didn't settle whether the structure is mechanically stable, and these results are for it with its symmetry kept.", "The remaining notes are on the crystal's structure and ground state.", "Without a U, the gap in r²SCAN of a compound with moments on an open d shell can be several times too narrow."]}, "run_times": {"this_property": ["r²SCAN relaxation in a fixed cell, 9 runs (14 atoms, 196 k-points, spin-polarised): from 35 s (1 step) to 68 s (5 steps) on 16 vCPUs (AMD EPYC), summing to 7.7 min.", "r²SCAN single point with band energies, 3 runs (14 atoms, 196 k-points, bands at 98 k-points, spin-polarised): 25 to 29 s each on 16 vCPUs (AMD EPYC), summing to 81 s.", "Together these used 2.4 vCPU-hours."]}}